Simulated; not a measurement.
{"formula": "Cu2CdSnTe3Se", "space_group": "Cm", "property": "piezoelectric response", "method": {"name": "r²SCAN+rVV10, from the Berry phases and stresses of strained cells, the Born charges and the vibrations at Γ, at 0 K, with the response to a field in r²SCAN", "program": "dft", "known_error": "In our tests of r²SCAN on three crystals like wurtzite, d₃₃ was 2 to 20% from the measured one, and a soft crystal's coefficients, or those whose electrons' and atoms' parts largely cancel, can be much further off."}, "notes": ["The coefficients are the independent ones of one domain, in Voigt's notation, with x along a and y in the plane of a and b. e is for a held strain, and d for a free crystal.", "The values leave out spin–orbit coupling.", "The remaining notes are on the crystal's structure and ground state.", "r²SCAN+rVV10 puts Cu's and Ag's filled d levels too high, so such a compound's gap is typically 0.6 to 1.1 eV too narrow, and can close.", "With spin–orbit coupling a gap in r²SCAN+rVV10 is usually too narrow, so it needn't be nearer the real one than the gap without."], "caution": "Some of these results are doubtful; see the notes after them.", "values": {"largest_longitudinal_e_C_per_m2": null, "largest_longitudinal_d_pC_per_N": null, "largest_shear_d_pC_per_N": null, "size_of_hydrostatic_d_pC_per_N": null, "largest_longitudinal_g_mV_m_per_N": null, "largest_thickness_coupling_k2_percent": null, "largest_shear_thickness_coupling_k2_percent": null, "largest_clamped_film_e31f_C_per_m2": null, "largest_harvesting_figure_GPa": null, "e_C_per_m2": null, "d_pC_per_N": null}, "structure": {"cell": {"a": 8.645, "b": 8.661, "c": 7.406, "beta": 125.35}, "sites": [["Cu", "4b", 0, 0.2374, 0], ["Cd", "2a", 0.4826, 0, 0.478], ["Sn", "2a", 0.0055, 0, 0.483], ["Te", "2a", 0.6099, 0, 0.2022], ["Te", "4b", 0.1379, 0.2489, 0.7732], ["Se", "2a", 0.1045, 0, 0.2104]], "relaxed_in": "r²SCAN+rVV10", "starting_structure": "a calculated one from the Open Quantum Materials Database"}, "ground_state": {"method": "r²SCAN+rVV10", "program": "dft", "energy_above_hull_meV_per_atom": 25, "magnetic_order": "none"}, "notes_on_the_results": {"notes": ["The numbers that follow are only as calculated, and are too unsure to count as results. In r²SCAN+rVV10 the least direct gap is only 0.14 eV, under our limit of 0.3 eV, below which the response to a field may not be converged.", "Piezoelectric stress coefficients, with x along a and y in the plane of a and b: e₁₁ = −0.04, e₁₂ = −0.05, e₁₃ = −0.06, e₁₅ = −0.04, e₂₄ = 0.06, e₂₆ = 0.05, e₃₁ = −0.06, e₃₂ = 0.02, e₃₃ = 0.00 and e₃₅ = −0.01 C/m².", "Elastic constants, with the atoms free and no field: C₁₁ = 87.5, C₁₂ = 29.1, C₁₃ = 46.2, C₂₂ = 88.4, C₂₃ = 45.7, C₃₃ = 71.5, C₄₄ = 28.3, C₅₅ = 27.5, C₆₆ = 12.4, C₁₅ = −0.6, C₂₅ = 0.4, C₃₅ = −0.1 and C₄₆ = −0.2 GPa.", "The longitudinal e is largest in size along (x, y, z) = (0.82, 0.00, 0.58), at −0.09 C/m². Of that, +0.63 comes from the electrons with the atoms held, and −0.72 from the atoms' shifts.", "A plate's most nearly longitudinal thickness vibration has a coupling k² of up to 0.1%, with the plate's normal along (x, y, z) = (0.82, 0.00, 0.57). Along it, the static permittivity with the cell held is 16.5, and the stiffness against stretching is 91 GPa. A shear thickness vibration's k² is up to 0.2%, with the normal along (x, y, z) = (−0.27, 0.90, 0.35). Its motion is along (x, y, z) = (0.92, 0.00, 0.39), with an e of 0.06 C/m² in size and a stiffness at zero field of 16.7 GPa. The static permittivity along that normal is 17.0.", "In a film that its substrate holds in the plane, the transverse coefficient e₃₁,f, which is the charge on its faces for a stretch in the plane, is up to 0.12 C/m² in size, with the film's normal along (x, y, z) = (0.36, 0.87, 0.34). With that normal, e₃₁,f is −0.12 C/m² for a stretch along (x, y, z) = (0.67, −0.50, 0.56), against −0.03 for one across that. Of the −0.12, +0.44 comes from the electrons with the atoms held, and −0.56 from the atoms' shifts. The harvesting figure e₃₁,f²/ε is up to 0.1 GPa, with the normal along (x, y, z) = (0.39, 0.86, 0.31), where the film's relative permittivity is 16.7.", "In size, the largest longitudinal d is 1.7 pC/N, along (x, y, z) = (0.46, 0.85, 0.24). The largest voltage coefficient g of a plate with electrodes on its faces, which is d over the free crystal's permittivity, both along its normal, is 11.2 mV m/N, along (x, y, z) = (0.47, 0.85, 0.23). The largest shear coefficient of any cut is 4.7 pC/N in size, with the field along b, and the shear in a plane that contains the field. The hydrostatic coefficient, which is the polarisation that an equal pressure on all sides gives, is 0.9 pC/N in size.", "No total e here reaches 0.1 C/m², and two programs' values can differ by 0.02 C/m², so e and the figures that follow from it are rough."]}, "run_times": {"this_property": ["r²SCAN+rVV10 finite-difference Γ-point phonons with their ground state (8 atoms, 180 k-points): 5.0 min on 16 vCPUs (AMD EPYC).", "r²SCAN DFPT permittivity and Born charges with their ground state (8 atoms, 180 k-points, 1,210-point k-mesh for the density and further k-points of its own for the field's response): 4.1 min on 16 vCPUs (AMD EPYC).", "r²SCAN+rVV10 single point with Berry-phase polarisation, 9 runs (8 atoms, 384 k-points): 75 s to 2.9 min each on 16 vCPUs (AMD EPYC), summing to 17 min.", "Together these used 7.0 vCPU-hours."]}}